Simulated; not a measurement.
{"formula": "Re3Pd", "space_group": "P6_3/mmc", "property": "Bader charges", "method": {"name": "r²SCAN, with Bader's analysis of the density", "program": "our DFT code", "known_error": "In our tests on over 100 crystals, our DFT code's and VASP's mean charges of an element differed by 0.01 e in the median, and by about 0.3 e at most, in perchlorates, where our DFT code's match a calculation with all the electrons."}, "notes": ["A Bader charge is not an oxidation state: in a salt it's usually smaller, and in an alloy it also counts how the atoms share the space.", "Our own script averages the atoms' charges, and gives any maximum of the density on a bond between two like atoms of a non-metal or metalloid to those atoms.", "Electrons between the atoms, as in an electride, count as an atom's unless the density has a maximum there.", "The values leave out spin–orbit coupling."], "structure": {"cell": {"a": 5.525, "c": 4.407}, "sites": [["Re", "6h", 0.8402, 0.6804, 0.25], ["Pd", "2c", "1/3", "2/3", 0.25]], "relaxed_in": "r²SCAN", "starting_structure": "a calculated one from the Materials Project"}, "values": {"mean_charges_e": {"Re": 0.19, "Pd": -0.58}, "mean_basin_volumes_Å3": {"Re": 14.5, "Pd": 14.6}}, "ground_state": {"method": "r²SCAN", "program": "our DFT code", "energy_above_hull_meV_per_atom": 0, "magnetic_order": "none"}, "run_times": {"this_property": ["Our DFT code, r²SCAN single point with Bader charges (8 atoms, 891 k-points): 29 s on 4 vCPUs (Intel Xeon)."]}}